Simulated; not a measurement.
{"formula": "Co2MnGe", "space_group": "Fm-3m", "property": "relaxed structure and ground state", "method": {"name": "BLYP", "program": "dft", "in_general": "The crystal is relaxed with density functional theory in a plane-wave PAW code, using BLYP, a GGA functional, with spin. DFT starts from a learned potential's guess (PET-MAD or PET-OMat) where that lies near the starting structure, and from the starting structure too where the guess goes far. A few collinear magnetic orders are tried wherever a moment survives, and the relaxation keeps the starting symmetry unless such an order lowers it. All this is at 0 K, for perfectly ordered crystals, without zero-point energy, spin–orbit coupling, a Hubbard U or long-range dispersion forces."}, "structure": {"cell": {"a": 5.823}, "sites": [["Co", "8c", 0.25, 0.25, 0.25], ["Mn", "4a", 0, 0, 0], ["Ge", "4b", 0.5, 0.5, 0.5]], "relaxed_in": "BLYP", "starting_structure": "a calculated one from the Materials Project", "before_relaxation": {"space_group": "Fm-3m", "cell": {"a": 5.686}, "sites": [["Co", "8c", 0.25, 0.25, 0.25], ["Mn", "4a", 0, 0, 0], ["Ge", "4b", 0.5, 0.5, 0.5]]}}, "values": {"volume_Å3_per_atom": 12.34, "density_g_per_cm3": 8.26, "formation_energy_eV_per_atom": -0.1, "band_gap_eV": 0.0, "magnetic_order": "ferromagnetic", "net_spin_moment_μB_per_formula_unit": 5.0, "largest_atomic_spin_moment_μB": 3.02}, "notes_on_the_results": {"notes": ["Relaxed Co₂MnGe: space group Fm-3m, 4 atoms in the primitive cell, 12.34 Å³ per atom, 8.26 g/cm³", "Neighbours: Co has 4 Mn at 2.52 Å, 4 Ge at 2.52 Å and 6 Co at 2.91 Å. Mn has 8 Co at 2.52 Å and 6 Ge at 2.91 Å. Ge has 8 Co at 2.52 Å and 6 Mn at 2.91 Å.", "Formation energy: −0.100 eV per atom, from ferromagnetic hcp Co (space group P6_3/mmc), α-Mn (space group I-43m, taken as ferrimagnetic, unlike the real metal) and Ge (space group Fd-3m).", "Magnetism: ferromagnetic, with a net moment of 5.00 μB per formula unit (μ₀M = 1.181 T). The moments within atomic spheres, whose radii are about 0.4 of each atom's shortest bond and so grow with it, are Co 1.02, Mn 3.02, Ge −0.03 μB.", "This is the lowest state found from eight collinear starts. On the structure relaxed from parallel spins, rougher runs with fewer k-points give the states these energies in meV per Co or Mn atom, by the share of Mn–Mn pairs that are opposed: parallel, 0; half at 4.12 Å and 2/3 at 5.82 Å, +104; half at 4.12 Å and all at 5.82 Å, +128; 2/3 at 4.12 Å and none at 5.82 Å, +129. With each relaxed and with the full k-points, the best other state of this shape lies 127 meV per Co or Mn atom higher. One opposed order ends in a cell of another shape, which differs from this one by a strain of up to 14%, and lies 94 meV per Co or Mn atom above this state. That isn't a coupling of the spins, and isn't counted as one. An order that turns over less often, as with two layers up and two down, or unevenly, as with one spin in four, lies closer to parallel spins, at +104 meV per Co or Mn atom in the rougher runs, but isn't counted as the best other state. The list leaves out further states, from +151 up.", "Band gap (BLYP): none, so it is a metal. The density of states at the Fermi level, averaged over about 0.1 eV, is 0.34 per eV per atom. Its spin polarisation is 95%, in favour of the majority spin. It is on the verge of being a half-metal, and isn't counted as one: the minority spin has a gap of 0.52 eV, with the Fermi level within 0.05 eV of its lower edge."]}, "run_times": {"this_calculation": ["BLYP single point, 10 runs (spin-polarised): from 3 s (4 atoms, 9×9×9 k-mesh, light settings) to 15 s (4 atoms, 6×6×6 k-mesh) on 4 vCPUs, summing to 91 s.", "BLYP relaxation, 4 runs (spin-polarised): from 7 s (4 atoms, 16×16×16 k-mesh, 4 steps) to 2.4 min (8 atoms, 392 k-points, 12 steps) on 4 vCPUs, summing to 4.8 min.", "BLYP relaxation, 3 runs (8 atoms, spin-polarised): from 6 s (500 k-points, 6 steps) to 9 s (392 k-points, 4 steps) on 16 vCPUs (AMD EPYC), summing to 24 s.", "BLYP single point, 3 runs (spin-polarised, light settings): from 4 s to 15 s (both of those: 4 atoms, 9×9×9 k-mesh) on 4 vCPUs (AMD EPYC), summing to 25 s.", "BLYP single point with band energies, 2 runs (4 atoms, 16×16×16 k-mesh, spin-polarised): 5 s (bands at 5 k-points) and 6 s (bands at 145 k-points) on 4 vCPUs (AMD EPYC).", "Together these used 34 vCPU-minutes."]}}